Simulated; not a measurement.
{"formula": "TlCeCdBr6", "space_group": "P-31c", "property": "electric field gradients and quadrupole couplings", "method": {"name": "r²SCAN+U (U = 1 eV on Ce)", "program": "dft", "known_error": "In our tests on 74 crystals, none a known magnet or with a U, 83 quadrupole couplings lay typically 10% from the measured ones, but small ones can be far off, and in four salts with nearly degenerate d orbitals Fe's Mössbauer splittings were mostly 1.6 to 3 times too large."}, "notes": ["The gradients are for atoms at rest. Vzz is the tensor's principal value of largest size. A coupling is the size of eQVzz/h, for the isotope's tabulated quadrupole moment Q (Stone, IAEA, INDC(NDS)-0833, 2021).", "Spin–orbit coupling is left out, which can move the gradients at and beside Tl and Ce. In our tests it moved some heavy elements' by next to nothing, and Bi's in Bi₂Se₃ by over half.", "We haven't compared a gradient at Tl with measurement, so the known error doesn't cover it.", "The gradients are those of the magnetic state, whose order, uneven filling of the orbitals or slight distortion can give a site a gradient or an asymmetry that the structure's symmetry forbids. Where it makes a site's atoms differ, the largest is given. An NQR line leaves out the hyperfine field of that order, which would split it.", "The remaining notes are on the crystal's structure and ground state.", "In our tests on UO₂, CeO₂ and CeF₃, the gap in r²SCAN+U was about 1 to 3 eV too narrow (against the measured gaps in Chen and Kaltsoyannis, J. Phys. Chem. C 126, 11426, 2022; Lukens et al., Chemical Science, 2023; and Itoh et al., Journal of Luminescence, 2009).", "r²SCAN+U can choose the wrong magnetic order, or give one to a crystal that really has none."], "caution": "Some of these results are doubtful; see the notes after them.", "values": {"sites": {"Tl": {"Vzz_1e21_V_per_m2": -1.28, "asymmetry": 0.0}, "Ce": {"Vzz_1e21_V_per_m2": null}, "Cd": {"Vzz_1e21_V_per_m2": -0.54, "asymmetry": 0.0}, "Br": {"Vzz_1e21_V_per_m2": -12.6, "asymmetry": 0.84, "Vzz_axis": "at 88° to its shortest bond (to Cd)", "isotope": "79Br", "quadrupole_coupling_size_MHz": 93.7, "highest_NQR_line_MHz": 52.1}}}, "structure": {"cell": {"a": 7.378, "c": 14.295}, "sites": [["Tl", "2b", 0, 0, 0], ["Ce", "2c", "1/3", "2/3", 0.25], ["Cd", "2d", "2/3", "1/3", 0.25], ["Br", "12i", 0.0141, 0.3739, 0.6351]], "relaxed_in": "r²SCAN+U (U = 1 eV on Ce)", "starting_structure": "a calculated one from the Alexandria database"}, "ground_state": {"method": "r²SCAN+U", "program": "dft", "energy_above_hull_meV_per_atom": 41, "magnetic_order": "ferromagnetic", "kind_of_order_is_decided_in_this_method": false}, "notes_on_the_results": {"notes": ["In 10²¹ V/m², Vzz comes out as +1.58 (asymmetry 0.00) at Ce. That isn't given as a value, since the f shell may be partly filled, and this calculation can't be relied on for which of its orbitals are filled.", "By Löwdin's projections, Br's p orbital along the axis of Vzz holds 1.90 electrons, and the two across it 1.79 each on average. These counts move charge from anions to cations, so they compare only between sites with like neighbours, and to about 0.03 electron. In our tests an imbalance of under 0.2 electron followed the gradient poorly.", "Where the asymmetry is near 1, Vzz's sign and axis say little.", "The remaining notes are on the crystal's structure and ground state.", "The magnetic order is undecided, since the lowest states are too close to rank with confidence. The spins lie 7.4 Å or more apart and hardly couple, so they would be paramagnetic at all but the lowest temperatures.", "The electrons with a U may settle in several states, and this is the lowest that a search found in this cell."]}, "run_times": {"this_property": ["r²SCAN+U single point with electric field gradients (18 atoms, 75 k-points, spin-polarised): 29 s on 16 vCPUs (Intel Xeon).", "r²SCAN+U single point (18 atoms, 75 k-points, spin-polarised): 46 s on 16 vCPUs (Intel Xeon).", "Together these used 20 vCPU-minutes."]}}